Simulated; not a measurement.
{"formula": "Hf2FeGa", "space_group": "P4/mmm", "property": "plasma frequency and Fermi velocity", "method": {"name": "r²SCAN", "program": "The DFT code and BoltzTraP2 26.3.1", "known_error": "In our tests on 28 metals, its plasma frequencies missed the measured ones by 13% in the median and were mostly too high, most of all in the magnets Fe and FeSn, at 1.7 and 2.6 times the measured."}, "notes": ["BoltzTraP2 interpolated the bands from 900 irreducible k-points. The sums over the Fermi surface are at 300 K, without spin–orbit coupling. The plasma frequency is Drude's, unscreened. All electrons are taken to have one mean free path λ, which isn't calculated. Correlations that make electrons heavier are left out.", "These are the figures of the magnetic order that is given, and can change much with that order.", "The remaining notes are on the crystal's structure and ground state.", "r²SCAN puts the magnetic metals Cr, Fe and Co too low in energy beside many of their compounds, so one that has been made can seem unstable, most of all where that element is among its competing phases.", "r²SCAN can give a metal moments that are too large, or that the real one lacks, and can choose the wrong order."], "structure": {"cell": {"a": 3.258, "c": 6.442}, "sites": [["Hf", "2g", 0, 0, 0.2339], ["Fe", "1c", 0.5, 0.5, 0], ["Ga", "1d", 0.5, 0.5, 0.5]], "relaxed_in": "r²SCAN", "starting_structure": "a calculated one from the Alexandria database"}, "values": {"plasma_frequency_eV": 2.88, "rms_fermi_velocity_1e5_m_per_s": 3.57, "resistivity_times_mean_free_path_1e-16_ohm_m2": 22.9, "lowest_plasma_frequency_eV": 1.93, "highest_plasma_frequency_eV": 3.26, "resistivity_times_mean_free_path_along_best_axis_1e-16_ohm_m2": 18.4, "resistivity_times_mean_free_path_along_worst_axis_1e-16_ohm_m2": 44.4}, "ground_state": {"method": "r²SCAN", "program": "dft", "energy_above_hull_meV_per_atom": 101, "magnetic_order": "antiferromagnetic"}, "notes_on_the_results": {"notes": ["The plasma frequency is 3.26 eV in the ab plane and 1.93 along c, with a root mean square of 2.88. On their own k-mesh, these sums have 0.43 states per eV and atom at the Fermi level.", "The resistivity times λ is 18.4 × 10⁻¹⁶ Ω m² in the ab plane and 44.4 along c, with a harmonic mean of 22.9."]}, "run_times": {"this_property": ["r²SCAN single point with band energies, 7 runs (8 atoms, 1,536 k-points, spin-polarised): from 15 s (bands at 162 k-points) to 57 s (bands at 320 k-points) on 16 vCPUs, summing to 4.2 min.", "BoltzTraP2, band interpolation and Boltzmann transport, 4 runs (8 atoms, 16 bands): from 4 s (72 irreducible k-points) to 11 s (900 irreducible k-points) on 4 vCPUs (AMD EPYC), summing to 26 s.", "Together these used 69 vCPU-minutes."]}}